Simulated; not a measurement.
{"material": "amorphous Ta₂₁La₁₉Al₇Te₅₃ oxide", "family": "optical oxide films and glasses", "design": {"base": "Te", "second": "Al", "second_percent": 7, "third": "Ta", "third_percent": 21, "fourth": "La", "fourth_percent": 19}, "nominal_atomic_percent": {"Al": 2.35, "La": 6.39, "O": 66.39, "Ta": 7.06, "Te": 17.82}, "method": "One cell of this glass, which learned potentials quenched from the melt and DFT then relaxed. One cell's values scatter about the glass's. Springs kept the hot anions from pairing. So fast a quench leaves more disorder than a real glass has, and the composition may really crystallise or unmix. VASP then calculated the cells in r²SCAN+rVV10 at one k-point, without spin. A cell counts as relaxed if no force is over 0.15 eV/Å. A learned potential proposes how the ions follow a strain or a field, and directions in which it slides are pinned. That can leave one cell's modulus a fifth too high. The moduli are Voigt's averages, an upper bound. Neighbours are counted within 1.32 times the cation's usual distance to its three nearest anions, and their means are over the cations. The mean bond length averages each kind of bond's median. The formation energy is from the elements' crystals and molecules, whose runs had their own cutoff and k-meshes, with no correction. The electrons' responses are plain r²SCAN's. The spectrum is of independent electrons on a finer mesh, with the empty bands raised by HSE06's shift. Tauc's line is fitted where α is 30,000 to 200,000 per cm, and no gap is given where it ends well below the cells' lowest transitions. The index is at 633 nm, from ε∞ in a finite field, with that spectrum's dispersion.", "check_against_measurements": {"summary": "Against measurements on dense films and bulk glasses of oxides and oxynitrides, this method's mean error, and its root-mean-square error in a change, were: density 1% low and 5% (45 cases); Young's modulus 18% low and 21% (29 cases); index 1% high and 3% (34 cases); dielectric constant κ 3% low and 37% (76 cases); Tauc gap 13% low and 23% (31 cases, and 1 with no value). Over amorphous materials of all sorts, they were 1% high and 2% for 50 bond lengths, and 1% high and 13% for 53 coordination numbers. No formation energy or thermal conductivity was compared.", "properties": {"density": {"bar": "met", "least_change_taken_as_resolved": "12%"}, "Young's modulus": {"bar": "missed, with an error in a change of 21% (23% among films), against a bar of 11% and 64% for predicting no change", "least_change_taken_as_resolved": "26%"}, "refractive index": {"bar": "missed, with an error in a change of 4.1% among films, against a bar of 3.5% and 19% for predicting no change", "least_change_taken_as_resolved": "7%"}, "dielectric constant κ": {"bar": "missed, with an error in a change of 37% (45% among films), against a bar of 15% and 90% for predicting no change", "least_change_taken_as_resolved": "57%"}, "Tauc gap": {"bar": "missed, with an error in a change of 23%, against a bar of 9% and 39% for predicting no change", "least_change_taken_as_resolved": "26%"}, "mean bond length": {"bar": "missed, with an error in a change of 2.7% among films, against a bar of 2% and 22% for predicting no change", "least_change_taken_as_resolved": "4%"}, "mean coordination number": {"bar": "missed, with an error in a change of 13% (15% among films), against a bar of 10% and 69% for predicting no change", "least_change_taken_as_resolved": "17%"}}}, "atoms_in_the_cell": {"Al": 2, "La": 7, "O": 67, "Ta": 7, "Te": 18}, "density_g_per_cm3": 5.727, "youngs_modulus_gpa": 56.133, "mean_coordination": 5.147, "mean_bond_length_angstrom": 2.13, "formation_energy_ev_per_atom": -2.211, "bulk_modulus_gpa": 38.744, "shear_modulus_gpa": 22.301, "failures": [], "structure_from_the_learned_potential": {"cubic_cell_side_angstrom": 11.71, "positions_angstrom": {"Al": [[6.95, 7.97, 4.14], [4.85, 3.274, 0.57]], "La": [[11.26, 0.052, 9.017], [4.772, 6.371, 1.612], [11.441, 11.311, 5.475], [0.448, 7.05, 0.2], [3.317, 2.215, 4.651], [11.221, 0.717, 1.67], [2.475, 9.471, 2.924]], "O": [[5.245, 9.094, 10.384], [10.107, 8.296, 0.912], [9.075, 10.424, 5.193], [3.813, 10.856, 0.265], [9.384, 10.953, 1.334], [5.744, 2.23, 7.86], [9.908, 2.108, 0.214], [3.793, 11.525, 3.228], [4.777, 4.973, 3.884], [1.833, 11.667, 1.302], [11.642, 10.819, 11.204], [3.871, 3.829, 6.364], [4.959, 4.559, 10.976], [2.406, 2.001, 2.487], [3.347, 4.274, 1.227], [2.33, 9.36, 9.853], [3.74, 0.318, 6.263], [0.902, 1.811, 5.089], [9.001, 0.772, 9.314], [6.216, 4.278, 1.554], [7.214, 9.491, 3.292], [10.179, 1.217, 4.059], [3.241, 7.093, 11.518], [1.645, 9.06, 0.743], [8.493, 6.116, 8.949], [0.451, 7.96, 2.768], [11.009, 8.664, 5.115], [10.842, 5.074, 11.304], [7.439, 9.277, 0.487], [6.313, 11.319, 10.677], [3.673, 1.959, 11.672], [2.016, 10.096, 5.219], [6.238, 10.721, 5.485], [0.253, 2.423, 9.568], [5.604, 1.699, 5.118], [8.129, 7.918, 5.427], [0.867, 5.458, 1.969], [10.442, 10.136, 7.399], [1.909, 0.56, 10.231], [11.552, 3.004, 2.713], [10.479, 7.144, 7.163], [10.396, 1.53, 7.08], [2.809, 7.025, 2.918], [6.248, 2.369, 11.406], [4.797, 8.797, 1.693], [2.77, 6.478, 5.488], [9.94, 6.607, 3.299], [11.663, 10.492, 3.189], [5.184, 11.07, 8.12], [7.709, 1.86, 2.082], [10.598, 7.748, 10.018], [1.298, 11.384, 7.454], [0.851, 2.842, 0.311], [2.038, 4.255, 3.832], [1.425, 6.63, 9.633], [7.662, 0.637, 6.923], [5.906, 11.661, 1.373], [9.484, 3.468, 9.379], [7.14, 6.758, 2.86], [5.759, 8.396, 7.901], [3.049, 2.145, 8.431], [6.677, 6.602, 11.695], [4.912, 2.243, 2.195], [8.419, 4.279, 3.253], [8.327, 8.494, 7.99], [5.267, 7.65, 4.57], [5.954, 6.005, 9.016]], "Ta": [[9.58, 8.731, 6.495], [1.83, 10.539, 11.366], [3.745, 0.674, 1.613], [5.603, 9.884, 0.438], [1.696, 3.687, 1.875], [10.695, 3.296, 10.772], [5.799, 0.63, 6.598]], "Te": [[6.672, 3.15, 3.023], [10.543, 8.809, 3.22], [6.738, 5.137, 10.578], [7.091, 7.014, 7.693], [8.666, 5.841, 2.183], [2.83, 10.477, 6.877], [2.182, 2.426, 10.322], [4.604, 6.035, 5.407], [8.763, 2.025, 7.931], [7.295, 0.97, 0.279], [10.448, 6.298, 8.896], [7.594, 11.068, 4.204], [6.393, 10.009, 9.093], [1.419, 6.144, 3.847], [11.088, 2.793, 4.536], [3.068, 7.525, 9.72], [4.362, 3.479, 8.13], [9.258, 9.673, 11.674]]}}, "structure_relaxed_by_dft": {"cubic_cell_side_angstrom": 11.797, "positions_angstrom": {"Al": [[7.05, 8.002, 4.144], [4.865, 3.279, 0.54]], "La": [[11.34, 0.04, 9.074], [4.794, 6.414, 1.611], [11.501, 11.413, 5.504], [0.367, 7.126, 0.31], [3.385, 2.152, 4.671], [11.249, 0.745, 1.679], [2.499, 9.567, 2.912]], "O": [[5.225, 9.2, 10.516], [10.138, 8.408, 0.951], [9.128, 10.528, 5.178], [3.798, 10.92, 0.343], [9.427, 11.051, 1.347], [5.714, 2.153, 7.945], [10.007, 2.152, 0.212], [3.815, 11.635, 3.241], [4.87, 5.004, 3.869], [1.81, 0.005, 1.311], [11.708, 10.941, 11.276], [3.909, 3.732, 6.394], [4.98, 4.516, 10.985], [2.454, 2.04, 2.499], [3.387, 4.298, 1.202], [2.364, 9.478, 9.979], [3.779, 0.315, 6.36], [0.943, 1.795, 5.084], [9.103, 0.818, 9.391], [6.223, 4.296, 1.513], [7.213, 9.558, 3.328], [10.293, 1.27, 4.079], [3.22, 7.165, 11.652], [1.59, 9.16, 0.763], [8.568, 6.304, 9.08], [0.457, 8.032, 2.822], [11.118, 8.79, 5.172], [10.948, 5.108, 11.403], [7.465, 9.37, 0.49], [6.292, 11.407, 10.757], [3.688, 1.949, 11.751], [2.048, 10.252, 5.22], [6.34, 10.756, 5.573], [0.289, 2.407, 9.665], [5.677, 1.622, 5.176], [8.289, 7.98, 5.376], [0.965, 5.518, 2.011], [10.473, 10.303, 7.405], [1.945, 0.553, 10.316], [11.69, 3.035, 2.739], [10.571, 7.323, 7.289], [10.47, 1.54, 7.137], [2.87, 7.111, 2.981], [6.26, 2.349, 11.462], [4.81, 8.858, 1.716], [2.886, 6.426, 5.504], [10.043, 6.577, 3.206], [11.694, 10.572, 3.193], [5.28, 11.034, 8.165], [7.738, 1.904, 2.017], [10.616, 7.882, 10.171], [1.289, 11.465, 7.48], [0.879, 2.894, 0.319], [2.101, 4.281, 3.85], [1.338, 6.836, 9.801], [7.729, 0.646, 7.04], [5.955, 11.753, 1.374], [9.643, 3.497, 9.413], [7.221, 6.821, 2.828], [5.837, 8.318, 8.193], [3.043, 2.152, 8.514], [6.562, 6.653, 11.667], [4.949, 2.256, 2.173], [8.422, 4.32, 3.189], [8.35, 8.613, 7.96], [5.401, 7.628, 4.667], [6.086, 5.81, 8.959]], "Ta": [[9.62, 8.856, 6.516], [1.805, 10.649, 11.474], [3.743, 0.707, 1.615], [5.609, 9.977, 0.477], [1.732, 3.725, 1.88], [10.815, 3.329, 10.855], [5.872, 0.581, 6.683]], "Te": [[6.71, 3.176, 2.978], [10.653, 8.88, 3.286], [6.744, 5.131, 10.652], [7.192, 7.033, 7.793], [8.72, 5.88, 2.133], [2.821, 10.575, 6.9], [2.201, 2.419, 10.38], [4.722, 6.001, 5.425], [8.859, 2.045, 8.0], [7.307, 0.964, 0.248], [10.529, 6.475, 9.002], [7.61, 11.128, 4.23], [6.436, 10.032, 9.241], [1.528, 6.166, 3.904], [11.243, 2.813, 4.556], [3.026, 7.624, 9.87], [4.377, 3.448, 8.169], [9.286, 9.765, 11.796]]}}, "run_times": ["melt and quench on the learned potential PET-MAD-S 1.6 (with VASP's single points, to correct its pressure), 6 runs (101 to 102 atoms): 3,785 to 9,733 s each on 4 vCPUs (AMD EPYC, Intel Xeon).", "r²SCAN+rVV10 relaxation in VASP, 6 runs (101 to 102 atoms): 775 to 3,683 s each on 16 vCPUs (AMD EPYC, Intel Xeon).", "r²SCAN response to a field in VASP, 4 runs (101 atoms): 2,128 to 4,049 s each on 16 vCPUs (AMD EPYC, Intel Xeon).", "r²SCAN+rVV10 force constants in VASP, 4 runs (101 atoms): 911 to 1,206 s each on 16 vCPUs (AMD EPYC).", "r²SCAN+rVV10 elastic constants in VASP, 5 runs (101 to 102 atoms): 1,471 to 2,557 s each on 16 vCPUs (AMD EPYC, Intel Xeon).", "HSE06 levels in VASP, 4 runs (101 atoms): 305 to 413 s each on 16 vCPUs (AMD EPYC, Intel Xeon).", "r²SCAN optical spectrum in VASP, 4 runs (101 atoms): 1,098 to 1,522 s each on 16 vCPUs (AMD EPYC, Intel Xeon).", "r²SCAN+rVV10 elastic constants in VASP, with no result: 1,980 s on 16 vCPUs (AMD EPYC)."]}